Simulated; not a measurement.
{"material": "Si₀.₅₃₁₂₅Ge₀.₄₆₈₇₅/Si₀.₃₇₅Ge₀.₆₂₅ on Si(001)", "family": "junctions of silicon, germanium and tin", "design": {"substrate": "Si", "face": "001", "first": "Si0.53125Ge0.46875", "second": "Si0.375Ge0.625"}, "junction": "Si₀.₅₃₁₂₅Ge₀.₄₆₈₇₅/Si₀.₃₇₅Ge₀.₆₂₅ on Si(001)", "substrate": "Si", "face": "001", "method": "VASP. Each layer is strained to the substrate's lattice and relaxed in r²SCAN+rVV10. Its band edges are HSE06's, plus the shift that spin–orbit coupling gives the valence edge in r²SCAN. A superlattice of the two, relaxed in r²SCAN, lines them up. An alloy's conduction edge is the centre of its lowest unfolded valley. Its valence edge comes from the centre of its cell's three top levels, split again by the standard three-band formula, with its parents' calculated splitting under this strain and the cell's own strength of spin–orbit coupling.", "check_against_measurements": {"summary": "Against 19 measured junctions on (001), the barrier for holes missed by 0.10 eV on average, which passed narrowly. Most were measured by only one laboratory each, 17 have pure silicon as one side, and only three differ in tin, by up to 10%. The four barriers for electrons all join silicon to alloys with at most 35% germanium, so those in germanium-rich or tin alloys are unchecked, as are junctions of germanium with its tin alloys, the (110) face and the gaps.", "properties": {"barrier for holes": {"bar": "met", "least_change_taken_as_resolved": "0.2 eV"}, "barrier for electrons": {"bar": "missed, with only four measured junctions against the six needed, though those were 0.05 eV off on average", "least_change_taken_as_resolved": "0.2 eV"}}}, "limits": "The atoms are at rest and the interfaces abrupt. Each layer is taken as coherent and uniform, whether or not it could be grown so. This method's gaps are mostly too small, by up to about 0.3 eV in cubic III–V compounds, 0.5 in cubic II–VI ones and 0.9 in ZnO, so it can close a narrow gap that is really open. Against the centre of the top levels in cells of 256 atoms, in r²SCAN without spin–orbit coupling, an alloy's valence edge was mostly within 0.04 eV, but up to 0.12 too low in alloys of very unlike anions, whose highest, partly localised level lay up to 0.18 above it. The small cell also mixes the valleys, so the conduction edge can lie 0.3 eV above the cell's lowest level, and is then uncertain by about 0.1.", "definition": "A barrier is the step in energy that a carrier meets in passing from the first layer into the second, as the mean of the superlattice's two interfaces. For electrons it is the second layer's conduction edge less the first's, and for holes the first layer's valence edge less the second's.", "barriers_eV": {"HSE06": {"electrons": 0.062, "holes": -0.156}, "HSE06 with spin–orbit coupling": {"electrons": 0.062, "holes": -0.169}}, "alignment_as_calculated": "of type II, with electrons in the first layer and holes in the second, whose edges lie 0.63 eV apart, though its smaller barrier is near enough to zero for the method's error to change the type", "first_layer": {"material": "Si0.53125Ge0.46875", "cell": "one special quasirandom structure of 32 atoms", "unstrained_a_by_Vegards_law_A": 5.534, "mean_strain_in_plane_percent": -1.84, "strain_along_growth_axis_percent": 1.13, "mean_tensile_stress_in_plane_GPa": -3.0, "mean_bond_lengths_A": {"Ge–Ge": 2.418, "Si–Ge": 2.378, "Si–Si": 2.341}, "band_gap_eV": {"HSE06": 0.856, "HSE06 with spin–orbit coupling": 0.799}, "HSE06_valleys_above_conduction_edge_eV": {"Δ": [0.0, 0.0, 0.25], "X": [0.15, 0.15, 0.34], "L": [0.63, 0.66, 0.66, 0.65], "Γ": [1.91]}, "splitting_of_top_two_valence_bands_from_its_parents_under_this_strain_eV": 0.087, "small_cells_own_highest_level_above_the_valence_edge_eV": 0.004, "structure_before_relaxing": {"cell_A": [[7.682, 0.0, 0.0], [0.0, 7.682, 0.0], [0.0, 0.0, 11.263]], "symbols": ["Ge", "Si", "Si", "Ge", "Ge", "Si", "Ge", "Si", "Ge", "Si", "Si", "Si", "Si", "Si", "Ge", "Ge", "Si", "Ge", "Si", "Si", "Si", "Ge", "Ge", "Ge", "Si", "Ge", "Si", "Ge", "Si", "Ge", "Ge", "Si"], "positions_A": [[0.0, 0.0, 0.704], [1.92, 0.0, 2.112], [1.92, 1.92, 3.52], [0.0, 1.92, 4.928], [0.0, 0.0, 6.336], [1.92, 0.0, 7.743], [1.92, 1.92, 9.151], [0.0, 1.92, 10.559], [0.0, 3.841, 0.704], [1.92, 3.841, 2.112], [1.92, 5.762, 3.52], [0.0, 5.762, 4.928], [0.0, 3.841, 6.336], [1.92, 3.841, 7.743], [1.92, 5.762, 9.151], [0.0, 5.762, 10.559], [3.841, 0.0, 0.704], [5.762, 0.0, 2.112], [5.762, 1.92, 3.52], [3.841, 1.92, 4.928], [3.841, 0.0, 6.336], [5.762, 0.0, 7.743], [5.762, 1.92, 9.151], [3.841, 1.92, 10.559], [3.841, 3.841, 0.704], [5.762, 3.841, 2.112], [5.762, 5.762, 3.52], [3.841, 5.762, 4.928], [3.841, 3.841, 6.336], [5.762, 3.841, 7.743], [5.762, 5.762, 9.151], [3.841, 5.762, 10.559]]}, "structure_after_relaxing": {"cell_A": [[7.682, 0.0, 0.0], [0.0, 7.682, 0.0], [0.0, 0.0, 11.193]], "symbols": ["Ge", "Si", "Si", "Ge", "Ge", "Si", "Ge", "Si", "Ge", "Si", "Si", "Si", "Si", "Si", "Ge", "Ge", "Si", "Ge", "Si", "Si", "Si", "Ge", "Ge", "Ge", "Si", "Ge", "Si", "Ge", "Si", "Ge", "Ge", "Si"], "positions_A": [[0.03, 0.03, 0.72], [1.945, -0.001, 2.129], [1.959, 1.923, 3.477], [0.014, 1.946, 4.864], [0.03, -0.029, 6.275], [1.949, 0.001, 7.67], [1.904, 1.925, 9.06], [0.017, 1.921, 10.491], [0.03, 3.811, 0.72], [1.949, 3.841, 2.124], [1.906, 5.757, 3.478], [0.016, 5.737, 4.865], [0.03, 3.868, 6.274], [1.926, 3.841, 7.649], [1.963, 5.758, 9.059], [0.015, 5.761, 10.49], [3.811, -0.028, 0.722], [5.735, -0.001, 2.13], [5.723, 1.924, 3.528], [3.826, 1.921, 4.897], [3.812, 0.028, 6.275], [5.731, 0.001, 7.671], [5.779, 1.926, 9.118], [3.824, 1.924, 10.543], [3.811, 3.869, 0.721], [5.731, 3.841, 2.124], [5.779, 5.757, 3.529], [3.828, 5.761, 4.898], [3.813, 3.814, 6.275], [5.758, 3.841, 7.647], [5.717, 5.757, 9.118], [3.822, 5.758, 10.54]]}}, "second_layer": {"material": "Si0.375Ge0.625", "cell": "one special quasirandom structure of 32 atoms", "unstrained_a_by_Vegards_law_A": 5.568, "mean_strain_in_plane_percent": -2.44, "strain_along_growth_axis_percent": 1.58, "mean_tensile_stress_in_plane_GPa": -4.0, "mean_bond_lengths_A": {"Ge–Ge": 2.414, "Si–Ge": 2.374, "Si–Si": 2.342}, "band_gap_eV": {"HSE06": 0.762, "HSE06 with spin–orbit coupling": 0.693}, "HSE06_valleys_above_conduction_edge_eV": {"Δ": [0.0, 0.0, 0.35], "X": [0.14, 0.14, 0.43], "L": [0.5, 0.47, 0.49, 0.51], "Γ": [1.54]}, "splitting_of_top_two_valence_bands_from_its_parents_under_this_strain_eV": 0.109, "small_cells_own_highest_level_above_the_valence_edge_eV": 0.002, "structure_before_relaxing": {"cell_A": [[7.682, 0.0, 0.0], [0.0, 7.682, 0.0], [0.0, 0.0, 11.398]], "symbols": ["Si", "Ge", "Ge", "Ge", "Ge", "Ge", "Si", "Ge", "Si", "Ge", "Si", "Ge", "Ge", "Ge", "Ge", "Ge", "Si", "Si", "Si", "Ge", "Ge", "Ge", "Ge", "Si", "Si", "Ge", "Ge", "Si", "Ge", "Si", "Ge", "Si"], "positions_A": [[0.0, 0.0, 0.712], [1.92, 0.0, 2.137], [1.92, 1.92, 3.562], [0.0, 1.92, 4.987], [0.0, 0.0, 6.411], [1.92, 0.0, 7.836], [1.92, 1.92, 9.261], [0.0, 1.92, 10.686], [0.0, 3.841, 0.712], [1.92, 3.841, 2.137], [1.92, 5.762, 3.562], [0.0, 5.762, 4.987], [0.0, 3.841, 6.411], [1.92, 3.841, 7.836], [1.92, 5.762, 9.261], [0.0, 5.762, 10.686], [3.841, 0.0, 0.712], [5.762, 0.0, 2.137], [5.762, 1.92, 3.562], [3.841, 1.92, 4.987], [3.841, 0.0, 6.411], [5.762, 0.0, 7.836], [5.762, 1.92, 9.261], [3.841, 1.92, 10.686], [3.841, 3.841, 0.712], [5.762, 3.841, 2.137], [5.762, 5.762, 3.562], [3.841, 5.762, 4.987], [3.841, 3.841, 6.411], [5.762, 3.841, 7.836], [5.762, 5.762, 9.261], [3.841, 5.762, 10.686]]}, "structure_after_relaxing": {"cell_A": [[7.682, 0.0, 0.0], [0.0, 7.682, 0.0], [0.0, 0.0, 11.312]], "symbols": ["Si", "Ge", "Ge", "Ge", "Ge", "Ge", "Si", "Ge", "Si", "Ge", "Si", "Ge", "Ge", "Ge", "Ge", "Ge", "Si", "Si", "Si", "Ge", "Ge", "Ge", "Ge", "Si", "Si", "Ge", "Ge", "Si", "Ge", "Si", "Ge", "Si"], "positions_A": [[-0.025, 0.002, 0.735], [1.931, -0.03, 2.095], [1.924, 1.925, 3.511], [-0.035, 1.922, 4.915], [0.006, 0.003, 6.367], [1.933, 0.028, 7.812], [1.95, 1.917, 9.237], [0.021, 1.92, 10.632], [0.003, 3.841, 0.717], [1.932, 3.872, 2.091], [1.949, 5.756, 3.531], [0.024, 5.759, 4.922], [-0.025, 3.837, 6.387], [1.932, 3.815, 7.813], [1.946, 5.766, 9.243], [-0.013, 5.763, 10.656], [3.866, 0.004, 0.688], [5.75, 0.023, 2.09], [5.756, 1.897, 3.484], [3.874, 1.922, 4.916], [3.835, -0.024, 6.333], [5.75, -0.008, 7.786], [5.731, 1.946, 9.206], [3.822, 1.92, 10.631], [3.839, 3.838, 0.671], [5.751, 3.815, 2.087], [5.733, 5.786, 3.507], [3.82, 5.758, 4.921], [3.866, 3.864, 6.354], [5.75, 3.848, 7.788], [5.735, 5.735, 9.213], [3.853, 5.763, 10.652]]}}, "superlattice_before_relaxing": {"cell_A": [[7.682, 0.0, 0.0], [0.0, 7.682, 0.0], [0.0, 0.0, 33.757]], "symbols": ["Ge", "Si", "Si", "Ge", "Ge", "Si", "Ge", "Si", "Ge", "Si", "Si", "Si", "Si", "Si", "Ge", "Ge", "Si", "Ge", "Si", "Si", "Si", "Ge", "Ge", "Ge", "Si", "Ge", "Si", "Ge", "Si", "Ge", "Ge", "Si", "Ge", "Si", "Si", "Ge", "Ge", "Si", "Si", "Si", "Si", "Ge", "Si", "Si", "Si", "Ge", "Si", "Ge", "Si", "Ge", "Ge", "Ge", "Ge", "Ge", "Si", "Ge", "Si", "Ge", "Si", "Ge", "Ge", "Ge", "Ge", "Ge", "Si", "Si", "Si", "Ge", "Ge", "Ge", "Ge", "Si", "Si", "Ge", "Ge", "Si", "Ge", "Si", "Ge", "Si", "Si", "Ge", "Ge", "Ge", "Si", "Ge", "Si", "Ge", "Si", "Si", "Si", "Ge", "Si", "Ge", "Ge", "Si"], "positions_A": [[0.03, 0.03, 0.72], [1.945, 7.681, 2.129], [1.959, 1.923, 3.477], [0.014, 1.946, 4.864], [0.03, 7.653, 6.275], [1.949, 0.001, 7.67], [1.904, 1.925, 9.06], [0.017, 1.921, 10.491], [0.03, 3.811, 0.72], [1.949, 3.841, 2.124], [1.906, 5.757, 3.478], [0.016, 5.737, 4.865], [0.03, 3.868, 6.274], [1.926, 3.841, 7.649], [1.963, 5.758, 9.059], [0.015, 5.761, 10.49], [3.811, 7.654, 0.722], [5.735, 7.681, 2.13], [5.723, 1.924, 3.528], [3.826, 1.921, 4.897], [3.812, 0.028, 6.275], [5.731, 0.001, 7.671], [5.779, 1.926, 9.118], [3.824, 1.924, 10.543], [3.811, 3.869, 0.721], [5.731, 3.841, 2.124], [5.779, 5.757, 3.529], [3.828, 5.761, 4.898], [3.813, 3.814, 6.275], [5.758, 3.841, 7.647], [5.717, 5.757, 9.118], [3.822, 5.758, 10.54], [0.03, 0.03, 11.913], [1.945, 7.681, 13.322], [1.959, 1.923, 14.67], [0.014, 1.946, 16.057], [0.03, 3.811, 11.913], [1.949, 3.841, 13.317], [1.906, 5.757, 14.67], [0.016, 5.737, 16.058], [3.811, 7.654, 11.915], [5.735, 7.681, 13.323], [5.723, 1.924, 14.721], [3.826, 1.921, 16.09], [3.811, 3.869, 11.914], [5.731, 3.841, 13.317], [5.779, 5.757, 14.722], [3.828, 5.761, 16.091], [7.657, 0.002, 17.524], [1.931, 7.652, 18.884], [1.924, 1.925, 20.3], [7.647, 1.922, 21.704], [0.006, 0.003, 23.157], [1.933, 0.028, 24.601], [1.95, 1.917, 26.026], [0.021, 1.92, 27.421], [0.003, 3.841, 17.507], [1.932, 3.872, 18.88], [1.949, 5.756, 20.32], [0.024, 5.759, 21.711], [7.657, 3.837, 23.176], [1.932, 3.815, 24.602], [1.946, 5.766, 26.033], [7.669, 5.763, 27.445], [3.866, 0.004, 17.477], [5.75, 0.023, 18.88], [5.756, 1.897, 20.273], [3.874, 1.922, 21.705], [3.835, 7.658, 23.122], [5.75, 7.674, 24.575], [5.731, 1.946, 25.995], [3.822, 1.92, 27.42], [3.839, 3.838, 17.46], [5.751, 3.815, 18.876], [5.733, 5.786, 20.296], [3.82, 5.758, 21.71], [3.866, 3.864, 23.143], [5.75, 3.848, 24.577], [5.735, 5.735, 26.002], [3.853, 5.763, 27.442], [7.657, 0.002, 28.836], [1.931, 7.652, 30.196], [1.924, 1.925, 31.612], [7.647, 1.922, 33.016], [0.003, 3.841, 28.819], [1.932, 3.872, 30.192], [1.949, 5.756, 31.632], [0.024, 5.759, 33.023], [3.866, 0.004, 28.789], [5.75, 0.023, 30.192], [5.756, 1.897, 31.585], [3.874, 1.922, 33.017], [3.839, 3.838, 28.772], [5.751, 3.815, 30.188], [5.733, 5.786, 31.608], [3.82, 5.758, 33.022]]}, "superlattice_after_relaxing": {"cell_A": [[7.682, 0.0, 0.0], [0.0, 7.682, 0.0], [0.0, 0.0, 33.757]], "symbols": ["Ge", "Si", "Si", "Ge", "Ge", "Si", "Ge", "Si", "Ge", "Si", "Si", "Si", "Si", "Si", "Ge", "Ge", "Si", "Ge", "Si", "Si", "Si", "Ge", "Ge", "Ge", "Si", "Ge", "Si", "Ge", "Si", "Ge", "Ge", "Si", "Ge", "Si", "Si", "Ge", "Ge", "Si", "Si", "Si", "Si", "Ge", "Si", "Si", "Si", "Ge", "Si", "Ge", "Si", "Ge", "Ge", "Ge", "Ge", "Ge", "Si", "Ge", "Si", "Ge", "Si", "Ge", "Ge", "Ge", "Ge", "Ge", "Si", "Si", "Si", "Ge", "Ge", "Ge", "Ge", "Si", "Si", "Ge", "Ge", "Si", "Ge", "Si", "Ge", "Si", "Si", "Ge", "Ge", "Ge", "Si", "Ge", "Si", "Ge", "Si", "Si", "Si", "Ge", "Si", "Ge", "Ge", "Si"], "positions_A": [[0.02, 0.003, 0.722], [1.948, 7.681, 2.113], [1.96, 1.926, 3.458], [0.014, 1.947, 4.849], [0.032, 7.652, 6.265], [1.95, 0.002, 7.666], [1.905, 1.926, 9.058], [0.022, 1.923, 10.494], [0.013, 3.835, 0.71], [1.953, 3.839, 2.091], [1.911, 5.753, 3.458], [0.021, 5.734, 4.854], [0.031, 3.867, 6.265], [1.926, 3.84, 7.643], [1.965, 5.757, 9.057], [0.019, 5.761, 10.493], [3.817, 7.649, 0.708], [5.729, 7.669, 2.131], [5.721, 1.924, 3.513], [3.824, 1.922, 4.884], [3.81, 0.03, 6.268], [5.73, 0.001, 7.668], [5.78, 1.927, 9.121], [3.822, 1.928, 10.549], [3.822, 3.871, 0.684], [5.721, 3.852, 2.118], [5.772, 5.755, 3.535], [3.821, 5.76, 4.897], [3.812, 3.811, 6.269], [5.759, 3.841, 7.642], [5.718, 5.755, 9.119], [3.821, 5.754, 10.547], [0.036, 0.032, 11.916], [1.948, 7.681, 13.331], [1.959, 1.913, 14.693], [0.011, 1.914, 16.086], [0.038, 3.81, 11.922], [1.946, 3.843, 13.349], [1.902, 5.77, 14.698], [0.0, 5.771, 16.083], [3.81, 7.654, 11.918], [5.737, 7.685, 13.319], [5.728, 1.918, 14.73], [3.834, 1.914, 16.105], [3.807, 3.869, 11.935], [5.739, 3.838, 13.326], [5.786, 5.765, 14.714], [3.847, 5.769, 16.09], [7.665, -0.028, 17.483], [1.922, 7.649, 18.876], [1.912, 1.929, 20.286], [7.645, 1.923, 21.703], [0.006, 0.003, 23.155], [1.934, 0.029, 24.601], [1.948, 1.918, 26.032], [0.019, 1.922, 27.433], [0.005, 3.872, 17.453], [1.922, 3.875, 18.858], [1.948, 5.754, 20.311], [0.025, 5.758, 21.706], [7.655, 3.838, 23.175], [1.933, 3.813, 24.602], [1.945, 5.765, 26.037], [7.666, 5.761, 27.458], [3.861, 0.02, 17.489], [5.764, 0.017, 18.859], [5.771, 1.898, 20.249], [3.878, 1.923, 21.679], [3.836, 7.662, 23.112], [5.75, 7.674, 24.575], [5.731, 1.948, 25.999], [3.822, 1.922, 27.424], [3.839, 3.822, 17.46], [5.764, 3.824, 18.853], [5.735, 5.786, 20.287], [3.821, 5.758, 21.701], [3.867, 3.861, 23.134], [5.748, 3.848, 24.576], [5.734, 5.733, 26.006], [3.854, 5.761, 27.446], [7.652, 0.003, 28.851], [1.938, 7.651, 30.195], [1.937, 1.916, 31.623], [7.652, 1.913, 33.011], [0.0, 3.839, 28.842], [1.94, 3.872, 30.21], [1.957, 5.766, 31.642], [0.024, 5.766, 33.018], [3.868, 0.004, 28.789], [5.74, 0.026, 30.208], [5.736, 1.893, 31.616], [3.863, 1.911, 33.081], [3.839, 3.838, 28.779], [5.74, 3.812, 30.211], [5.719, 5.789, 31.627], [3.813, 5.769, 33.063]]}, "run_times": ["r²SCAN+rVV10 relaxation of a strained layer in VASP, 2 runs (32 atoms): 1,197 to 1,713 s each on 16 vCPUs (AMD EPYC).", "r²SCAN and HSE06 levels of a strained layer in VASP, 2 runs (32 atoms): 1,871 to 2,712 s each on 16 vCPUs (AMD EPYC).", "r²SCAN levels of a strained layer, without and with spin–orbit coupling, in VASP, 2 runs (32 atoms): 416 to 920 s each on 16 vCPUs (AMD EPYC).", "r²SCAN relaxation of the superlattice in VASP (96 atoms): 718 s on 60 vCPUs (AMD EPYC)."]}